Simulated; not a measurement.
{"formula": "Cr6FeRh5", "space_group": "Immm", "property": "Bader charges", "method": {"name": "r²SCAN, with Bader's analysis of the density", "program": "our DFT code", "known_error": "In our tests on over 100 crystals, our DFT code's and VASP's mean charges of an element differed by 0.01 e in the median, and by about 0.3 e at most, in perchlorates, where our DFT code's match a calculation with all the electrons."}, "notes": ["Sites are numbered by element in the order of the structure's list, and are given only where an element's atoms differ by 0.05 e or more.", "A Bader charge is not an oxidation state: in a salt it's usually smaller, and in an alloy it also counts how the atoms share the space.", "Our own script averages the atoms' charges, and gives any maximum of the density on a bond between two like atoms of a non-metal or metalloid to those atoms.", "Electrons between the atoms, as in an electride, count as an atom's unless the density has a maximum there.", "The remaining notes are on the crystal's structure and ground state.", "r²SCAN puts the magnetic metals Cr, Fe and Co too low in energy beside many of their compounds, so one that has been made can seem unstable, most of all where that element is among its competing phases.", "r²SCAN can give a metal moments that are too large, or that the real one lacks, and can choose the wrong order.", "r²SCAN's large moments on Cr made several metals' volumes over 5% too large in our tests."], "structure": {"cell": {"a": 3.85, "b": 7.622, "c": 11.09}, "sites": [["Cr", "4g", 0, 0.2667, 0], ["Cr", "8l", 0, 0.2462, 0.3334], ["Fe", "2b", 0, 0.5, 0.5], ["Rh", "2c", 0.5, 0.5, 0], ["Rh", "4i", 0, 0, 0.1502], ["Rh", "4j", 0.5, 0, 0.3254]], "relaxed_in": "r²SCAN", "starting_structure": "a calculated one from the Alexandria database"}, "values": {"mean_charges_e": {"Cr": 0.71, "Fe": 0.17, "Rh": -0.89}, "charges_of_unlike_sites_e": {"Rh1": -0.84, "Rh2": -0.97, "Rh3": -0.83}, "mean_basin_volumes_Å3": {"Cr": 10.8, "Fe": 12.2, "Rh": 17.1}}, "ground_state": {"method": "r²SCAN", "program": "our DFT code", "energy_above_hull_meV_per_atom": 55, "magnetic_order": "antiferromagnetic"}, "run_times": {"this_property": ["Our DFT code, r²SCAN single point with Bader charges (24 atoms, 270 k-points, spin-polarised): 3.0 min on 16 vCPUs (Intel Xeon)."]}}